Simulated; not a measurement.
{"formula": "CuSe", "space_group": "P6_3/mmc", "property": "relaxed structure and ground state", "method": {"name": "PBEsol", "program": "VASP 6.6.1", "in_general": "The crystal is relaxed with density functional theory in VASP, a plane-wave PAW code, using PBEsol, a GGA functional, with spin. DFT starts from a learned potential's guess (PET-MAD or PET-OMat) where that lies near the starting structure, and from the starting structure too where the guess goes far. A few collinear magnetic orders are tried wherever a moment survives, and the relaxation keeps the starting symmetry unless such an order lowers it. All this is at 0 K, for perfectly ordered crystals, without zero-point energy, spin–orbit coupling, a Hubbard U or long-range dispersion forces. VASP gives the energies, forces and stresses, and our own optimiser moves the atoms and the cell, with the stress corrected for the finite cutoff."}, "structure": {"cell": {"a": 3.96, "c": 17.179}, "sites": [["Cu", "2c", "1/3", "2/3", 0.25], ["Cu", "4f", "1/3", "2/3", 0.6083], ["Se", "2d", "1/3", "2/3", 0.75], ["Se", "4e", 0, 0, 0.0702]], "relaxed_in": "PBEsol", "starting_structure": "a calculated one from the Materials Project", "before_relaxation": {"space_group": "P6_3/mmc", "cell": {"a": 4.021, "c": 17.485}, "sites": [["Cu", "2c", "1/3", "2/3", 0.25], ["Cu", "4f", "1/3", "2/3", 0.6077], ["Se", "2d", "1/3", "2/3", 0.75], ["Se", "4e", 0, 0, 0.0695]]}}, "values": {"volume_Å3_per_atom": 19.45, "density_g_per_cm3": 6.08, "formation_energy_eV_per_atom": -0.1, "band_gap_eV": 0.0, "magnetic_order": "none"}, "notes_on_the_results": {"notes": ["Relaxed CuSe: space group P6_3/mmc, 12 atoms in the primitive cell, 19.45 Å³ per atom, 6.08 g/cm³", "Neighbours: Cu1 has 3 Se at 2.29 Å [CuSe₃ trigonal plane]. Cu2 has 4 Se (3 at 2.38 and 1 at 2.43 Å) [CuSe₄ tetrahedron, angles 106 to 113°]. Se1 has 5 Cu (3 at 2.29 and 2 at 2.43 Å). Se2 has 3 Cu at 2.38 Å and 1 Se at 2.41 Å. The shortest Cu–Cu distance is 3.34 Å.", "Formation energy: −0.100 eV per atom, from fcc Cu (space group Fm-3m) and trigonal Se (space group P3_121).", "Magnetism: no moments. No lower state came from starting with parallel spins.", "Band gap (PBEsol): none, so it is a metal. Its electrons could fill whole bands, but these overlap the next by at least 1.57 eV. The density of states at the Fermi level, averaged over about 0.1 eV, is 0.30 per eV per atom."]}, "run_times": {"this_calculation": ["VASP, PBEsol single point, 4 runs (12 atoms): from 33 s (128 k-points, light settings) to 77 s (50 k-points, spin-polarised, light settings) on 16 vCPUs, summing to 3.9 min.", "The learned potential PET-OMat, finite-difference Hessian to precondition DFT's relaxation, 2 runs (12 atoms): 9 s each on 4 vCPUs.", "VASP, PBEsol relaxation, 2 runs (12 atoms, 3 steps): 2.3 min (128 k-points) and 2.8 min (300 k-points) on 16 vCPUs (AMD EPYC).", "VASP, PBEsol single point with band energies (12 atoms, 300 k-points, bands at 66 k-points): 94 s on 16 vCPUs (AMD EPYC).", "Together these used 2.8 vCPU-hours."]}}